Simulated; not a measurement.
{"formula": "Li3YPu2S6", "space_group": "C2/m", "property": "electric field gradients and quadrupole couplings", "method": {"name": "r²SCAN", "program": "dft", "known_error": "In our tests on 74 crystals, none a known magnet or with a U, 83 quadrupole couplings lay typically 10% from the measured ones, but small ones can be far off, and in four salts with nearly degenerate d orbitals Fe's Mössbauer splittings were mostly 1.6 to 3 times too large."}, "notes": ["The gradients are for atoms at rest. Vzz is the tensor's principal value of largest size. A coupling is the size of eQVzz/h, for the isotope's tabulated quadrupole moment Q (Stone, IAEA, INDC(NDS)-0833, 2021). A site's number counts its element's sites in the structure's order.", "Spin–orbit coupling is left out, which can move the gradients at and beside Pu. In our tests it moved some heavy elements' by next to nothing, and Bi's in Bi₂Se₃ by over half.", "The remaining notes are on the crystal's structure and ground state.", "A partly filled 5f shell has several states in r²SCAN, and a calculation can end in one that is up to 0.1 eV per atom above the lowest, with another gap and another ranking of the magnetic orders.", "r²SCAN puts the filled 5f levels of plutonium too high and the empty ones too low, so the real gap may be much wider than r²SCAN's.", "With spin–orbit coupling a gap in r²SCAN is usually too narrow, so it needn't be nearer the real one than the gap without.", "r²SCAN can choose the wrong magnetic order, or give one to a crystal that really has none."], "caution": "Some of these results are doubtful; see the notes after them.", "structure": {"cell": {"a": 6.905, "b": 11.956, "c": 6.574, "beta": 110.46}, "sites": [["Li", "2a", 0, 0, 0], ["Li", "4g", 0, 0.3379, 0], ["Y", "2d", 0, 0.5, 0.5], ["Pu", "4h", 0, 0.1671, 0.5], ["S", "4i", 0.2556, 0, 0.7508], ["S", "8j", 0.2521, 0.1638, 0.2482]], "relaxed_in": "r²SCAN", "starting_structure": "a calculated one from the Alexandria database"}, "values": {"sites": {"Li1": {"Vzz_1e21_V_per_m2": 0.038, "asymmetry": 0.26, "isotope": "7Li", "quadrupole_coupling_size_MHz": 0.037, "highest_NQR_line_MHz": 0.019}, "Li2": {"Vzz_1e21_V_per_m2": 0.026, "asymmetry": 0.24, "isotope": "7Li", "quadrupole_coupling_size_MHz": 0.025, "highest_NQR_line_MHz": 0.013}, "Y": {"Vzz_1e21_V_per_m2": 1.22, "asymmetry": 0.02}, "Pu": {"Vzz_1e21_V_per_m2": null}, "S1": {"Vzz_1e21_V_per_m2": 0.55, "asymmetry": 0.34, "isotope": "33S", "quadrupole_coupling_size_MHz": 0.931, "highest_NQR_line_MHz": 0.474}, "S2": {"Vzz_1e21_V_per_m2": -0.81, "asymmetry": 0.82, "isotope": "33S", "quadrupole_coupling_size_MHz": 1.36, "highest_NQR_line_MHz": 0.753}}}, "ground_state": {"method": "r²SCAN", "program": "dft", "energy_above_hull_meV_per_atom": 9, "magnetic_order": "antiferromagnetic"}, "notes_on_the_results": {"notes": ["In 10²¹ V/m², Vzz comes out as +12.3 (asymmetry 0.40) at Pu. That isn't given as a value, since the f shell may be partly filled, and this calculation can't be relied on for which of its orbitals are filled.", "The gradients are those of the magnetic state, whose order, uneven filling of the orbitals or slight distortion can give a site a gradient or an asymmetry that the structure's symmetry forbids. Where it makes a site's atoms differ, the largest is given. Vzz runs from +0.031 to +0.038 at Li1, from +0.47 to +0.55 at S1 and from −0.81 to +0.23 at S2. An NQR line leaves out the hyperfine field of that order, which would split it.", "Where the asymmetry is near 1, Vzz's sign and axis say little.", "The remaining notes are on the crystal's structure and ground state.", "The ground state's moments on plutonium are the spins alone, without the orbital moments that spin–orbit coupling brings. The real moments on plutonium, and their order, may be quite different, or they may vanish.", "In its magnetic order, a distortion shifts atoms by up to 0.01 Å, which is averaged out in the structure that is given.", "The ground state's band edges weren't searched for again with spin–orbit coupling, so its gap with that may be too wide."]}, "run_times": {"this_property": ["r²SCAN single point with electric field gradients (48 atoms, 48 k-points, spin-polarised): 15 min on 16 vCPUs (Intel Xeon)."]}}